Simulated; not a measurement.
{"formula": "TcICl3", "space_group": "Cc", "property": "effective masses", "method": {"name": "r²SCAN+rVV10 without spin–orbit coupling or phonons, as the bare bands' conductivity masses, averaged over each edge's carriers at 300 K", "program": "The DFT code and BoltzTraP2 26.3.1"}, "notes": ["A carrier's mass is the harmonic mean over directions.", "The distance to the next band is the least at one k-point, among the states within 0.1 eV of the edge.", "The masses are averaged over magnetic domains.", "Spin–orbit coupling on its heavy atoms can change the masses markedly.", "The moments are held in their order, which a real crystal may have lost at 300 K. Another order, even of nearly the same energy, can halve or double a heavy mass.", "The remaining notes are on the crystal's structure and ground state.", "Without a U, the gap in r²SCAN+rVV10 of a compound with moments on an open d shell can be several times too narrow.", "With spin–orbit coupling a gap in r²SCAN+rVV10 is usually too narrow, so it needn't be nearer the real one than the gap without.", "r²SCAN+rVV10 can choose the wrong magnetic order, or give one to a crystal that really has none."], "caution": "Some of these results are doubtful; see the notes after them.", "values": {"electron_mass_mₑ": 8.6, "electron_masses_by_direction_mₑ": {"along b": 6.4, "at 8° from c": 8.6, "at 8° from the normal to the bc plane": 13}, "electron_density_of_states_mass_mₑ": 8.7, "effective_density_of_conduction_states_at_300_K_per_cm3": 6.5e+20, "distance_to_the_next_conduction_band_of_its_spin_eV": 0.01, "hole_mass_mₑ": 5.1, "hole_masses_by_direction_mₑ": {"at 11° from a": 3.1, "along b": 6.2, "at 11° from the normal to the ab plane": 9.6}, "hole_density_of_states_mass_mₑ": 7.4, "effective_density_of_valence_states_at_300_K_per_cm3": 5e+20, "distance_to_the_next_valence_band_of_its_spin_eV": 0.01}, "structure": {"cell": {"a": 7.24, "b": 15.423, "c": 6.052, "beta": 123.66}, "sites": [["Tc", "4a", 0, 0.0661, 0], ["I", "4a", 0.2621, 0.1811, 1.0081], ["Cl", "4a", 0.2213, 0.0516, 0.472], ["Cl", "4a", 0.2688, 0.3349, 0.4974], ["Cl", "4a", 0.2751, 0.4467, 0.0289]], "relaxed_in": "r²SCAN+rVV10", "starting_structure": "a calculated one from the Alexandria database"}, "ground_state": {"method": "r²SCAN+rVV10", "program": "dft", "energy_above_hull_meV_per_atom": 10, "magnetic_order": "antiferromagnetic"}, "notes_on_the_results": {"notes": ["The magnetic cell is twice as large as the crystal's primitive cell. That folds the bands, so the next band can be the same one, brought from another wavevector."], "on_the_method": {"known_error": "We have no test on magnets or on bands as narrow as its electrons' and holes', whose masses depend strongly on the functional, and whose real carriers often hop as small polarons."}}, "run_times": {"this_property": ["r²SCAN+rVV10 single point with band energies, 6 runs (20 atoms, 72 k-points, spin-polarised): from 52 s (bands at 1 k-point) to 4.9 min (bands at 320 k-points) on 16 vCPUs (Intel Xeon), summing to 18 min.", "BoltzTraP2, band interpolation and Boltzmann transport (20 atoms, 24 bands, 416 irreducible k-points): 9 s on 4 vCPUs (AMD EPYC).", "Together these used 4.7 vCPU-hours."]}}